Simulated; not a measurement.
{"formula": "Sc3TlC", "space_group": "Pm-3m", "property": "Seebeck coefficient against doping and temperature", "of": {"carriers": "electrons"}, "method": {"name": "Boltzmann equation at a constant relaxation time, on r²SCAN's bands with spin–orbit coupling", "program": "The DFT code and BoltzTraP2 26.3.1", "known_error": "In our tests on six undoped semimetals at 300 K, it had the wrong sign in four, and missed the measured coefficients by 9 to 177 μV/K. In later tests with the DFT code on ScAs and WSi₂, whose bands overlap by over 1 eV, it had the right signs, and missed their small coefficients by up to 7 μV/K. In our tests on 18 doped crystals with gaps under 1 eV in r²SCAN, it missed 76 measured coefficients by 24 μV/K in the median, and nine in ten by under 100."}, "notes": ["BoltzTraP2 interpolated the bands from 80 k-points that symmetry leaves distinct, and misses further points near the edges by about 1 meV.", "Each mass is that of one parabolic band with as many electrons and the same conductivity or Seebeck coefficient. Those are of the electrons alone, and count the undoped crystal's own among them.", "While one sign of carrier conducts, the coefficient depends on how the relaxation time changes with energy, and not on its length. The second set of values has scattering in proportion to the density of states, which in doped crystals missed measurements by more, nearly always falling short, and sometimes had the wrong sign. Among undoped semimetals it had the measured sign in CoSi, NbP, NbAs, TaAs and ScAs, but on r²SCAN's bands not in Fe₂VAl.", "Doping only moves the Fermi level in the static crystal's bands, which is crude at 10²¹ per cm³. Phonon drag and polarons are left out, and whether the crystal can be so doped or so heated isn't calculated."], "caution": "Some of these results are doubtful; see the notes after them.", "structure": {"cell": {"a": 4.536}, "sites": [["Sc", "3c", 0, 0.5, 0.5], ["Tl", "1a", 0, 0, 0], ["C", "1b", 0.5, 0.5, 0.5]], "relaxed_in": "r²SCAN", "starting_structure": "a calculated one from the Materials Project"}, "values": {"net_doping_per_cm3": [1e+18, 1e+19, 1e+20, 1e+21], "seebeck_coefficient_microvolt_per_K": {"300 K": [-34, -41, -79, -61], "600 K": [-2, -6, -46, -109], "900 K": [7, 4, -20, -123]}, "seebeck_coefficient_with_scattering_by_density_of_states_microvolt_per_K": {"300 K": [21, 20, 1, -26], "600 K": [19, 18, 9, -38], "900 K": [21, 20, 14, -37]}, "conductivity_over_relaxation_time_1e18_per_ohm_m_s": {"300 K": [4.2, 4.3, 5.6, 22], "600 K": [8.2, 8.2, 8.6, 23], "900 K": [14, 14, 14, 24]}, "undoped_seebeck_coefficient_microvolt_per_K": {"300 K": -33, "600 K": -1, "900 K": 7}, "undoped_seebeck_coefficient_with_scattering_by_density_of_states_microvolt_per_K": {"300 K": 21, "600 K": 19, "900 K": 21}, "undoped_conductivity_over_relaxation_time_1e18_per_ohm_m_s": {"300 K": 4.2, "600 K": 8.2, "900 K": 14}, "undoped_carriers_of_each_sign_per_cm3": {"300 K": 5.3e+19, "600 K": 1.4e+20, "900 K": 2.8e+20}, "fermi_level_above_the_conduction_band_bottom_eV": {"300 K": [0.01, 0.01, 0.04, 0.17], "600 K": [0.0, 0.0, 0.02, 0.16], "900 K": [-0.01, -0.01, 0.01, 0.13]}, "conductivity_mass_in_electron_masses": {"300 K": [0.7, 0.71, 0.79, 1.3], "600 K": [1.0, 1.0, 1.0, 1.3], "900 K": [1.2, 1.2, 1.2, 1.3]}, "seebeck_mass_in_electron_masses": {"300 K": [1.4, 1.4, 1.4, 2.1], "600 K": [1.7, 1.7, 1.8, 2.2], "900 K": [2.0, 2.0, 2.1, 2.3]}, "highest_power_factor_over_relaxation_time_1e10_W_per_m_K2_s": {"300 K": 8.4, "600 K": 27, "900 K": 37}, "doping_at_that_power_factor_per_cm3": {"300 K": 1e+21, "600 K": 1e+21, "900 K": 1e+21}, "seebeck_coefficient_at_that_power_factor_microvolt_per_K": {"300 K": -61, "600 K": -109, "900 K": -123}, "overlap_of_these_bands_eV": 0.07}, "ground_state": {"method": "r²SCAN", "program": "dft", "energy_above_hull_meV_per_atom": 0, "magnetic_order": "none"}, "notes_on_the_results": {"notes": ["The undoped crystal's own electrons and holes change the coefficient by 10 μV/K or more up to 10²⁰ per cm³ at 300 K, up to 10²⁰ at 600 K and up to 10²¹ at 900 K, and the second set's often at heavier doping and lower temperature too. Those values, of which some even have their sign reversed, hang on the overlap, and on giving electrons and holes the same relaxation time. r²SCAN can close a real gap. HSE06 gives these bands no gap.", "The bands have an overlap of 0.07 eV, against an overlap of 0.12 eV without spin–orbit coupling. A narrow gap or an overlap can change much with the method, and these results with it.", "Within 0.3 eV of their bottom, the conduction bands have minima at a point near k = (0.13, 0, 0) (6 valleys) and at Γ (one valley, 0.09 eV higher). Here k is in the reciprocal axes of the conventional cell. Valleys with a barrier of under 15 meV between them count as one.", "If the real crystal has a gap, even HSE06 may leave it too narrow or closed, since the structure was relaxed without one, which can move the bonds that set it.", "The undoped values hang on the overlap, and the coefficient above all on the assumption that electrons and holes have the same relaxation time. At 300 and 600 K the two sets disagree even in its sign, so the bands alone don't settle it.", "The highest power factor is sought among the dopings of 10¹⁷ to 10²¹ per cm³ that give the coefficient the carriers' own sign, and leave the Fermi level within 0.5 eV of the overlap. At 300, 600 and 900 K it is still rising at one of those limits. At 300 K its coefficient is under 100 μV/K in size, so the carriers' own conduction of heat would leave a poor thermoelectric.", "The remaining notes are on the crystal's structure and ground state.", "The ground state's bands, in r²SCAN, touch or overlap only slightly, and that functional can close a real gap."]}, "run_times": {"this_property": ["r²SCAN+SOC single point with band energies, 2 runs (5 atoms, 9×9×9 k-mesh, bands at 28 k-points): 11 to 14 s each on 4 vCPUs (AMD EPYC).", "r²SCAN+SOC single point with band energies (5 atoms, 9×9×9 k-mesh, bands at 48 k-points): 7 s on 16 vCPUs (AMD EPYC).", "BoltzTraP2, band interpolation and Boltzmann transport (5 atoms, 5 bands, 80 irreducible k-points): 5 s on 4 vCPUs (Intel Xeon).", "BoltzTraP2, band interpolation and search for valleys (5 atoms, 5 bands, 80 irreducible k-points): 2 s on 4 vCPUs (Intel Xeon).", "Together these used 4.0 vCPU-minutes."]}}